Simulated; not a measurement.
{"formula": "Fe5NiRh2", "space_group": "I4/mmm", "property": "Bader charges", "method": {"name": "r²SCAN, with Bader's analysis of the density", "program": "our DFT code", "known_error": "In our tests on over 100 crystals, our DFT code's and VASP's mean charges of an element differed by 0.01 e in the median, and by about 0.3 e at most, in perchlorates, where our DFT code's match a calculation with all the electrons."}, "notes": ["Sites are numbered by element in the order of the structure's list, and are given only where an element's atoms differ by 0.05 e or more.", "A Bader charge is not an oxidation state: in a salt it's usually smaller, and in an alloy it also counts how the atoms share the space.", "Our own script averages the atoms' charges, and gives any maximum of the density on a bond between two like atoms of a non-metal or metalloid to those atoms.", "Electrons between the atoms, as in an electride, count as an atom's unless the density has a maximum there.", "The remaining notes are on the crystal's structure and ground state.", "r²SCAN puts the magnetic metals Cr, Fe and Co too low in energy beside many of their compounds, so one that has been made can seem unstable, most of all where that element is among its competing phases.", "r²SCAN can give a metal moments that are too large, or that the real one lacks, and can choose the wrong order."], "caution": "The crystal's structure or ground state is in some doubt; see the notes after the results.", "values": {"mean_charges_e": {"Fe": 0.36, "Ni": -0.37, "Rh": -0.7}, "charges_of_unlike_sites_e": {"Fe1": 0.0, "Fe2": 0.44}, "mean_basin_volumes_Å3": {"Fe": 11.0, "Ni": 12.5, "Rh": 16.3}}, "structure": {"cell": {"a": 4.145, "c": 11.661}, "sites": [["Fe", "2a", 0, 0, 0], ["Fe", "8g", 0, 0.5, 0.1191], ["Ni", "2b", 0, 0, 0.5], ["Rh", "4e", 0, 0, 0.2514]], "relaxed_in": "r²SCAN", "starting_structure": "a calculated one from the Alexandria database"}, "ground_state": {"method": "r²SCAN", "program": "our DFT code", "energy_above_hull_meV_per_atom": 39, "magnetic_order": "ferromagnetic"}, "notes_on_the_results": {"notes": ["The remaining notes are on the crystal's structure and ground state.", "The ground state leaves out spin–orbit coupling, which is strong on Rh, and can change or remove the moments, and with them the order and any gap."]}, "run_times": {"this_property": ["Our DFT code, r²SCAN single point with Bader charges (8 atoms, 864 k-points, spin-polarised): 94 s on 4 vCPUs (AMD EPYC)."]}}